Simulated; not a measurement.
{"formula": "LaTaB4", "space_group": "P6/mmm", "property": "Bader charges", "method": {"name": "r²SCAN, with Bader's analysis of the density", "program": "our DFT code", "known_error": "In our tests on over 100 crystals, our DFT code's and VASP's mean charges of an element differed by 0.01 e in the median, and by about 0.3 e at most, in perchlorates, where our DFT code's match a calculation with all the electrons."}, "notes": ["A Bader charge is not an oxidation state: in a salt it's usually smaller, and in an alloy it also counts how the atoms share the space.", "Our own script averages the atoms' charges, and gives any maximum of the density on a bond between two like atoms of a non-metal or metalloid to those atoms.", "Electrons between the atoms, as in an electride, count as an atom's unless the density has a maximum there.", "The values leave out spin–orbit coupling."], "values": {"mean_charges_e": {"La": 1.04, "Ta": 1.66, "B": -0.67}, "mean_basin_volumes_Å3": {"La": 18.6, "Ta": 11.5, "B": 9.2}}, "structure": {"cell": {"a": 3.14, "c": 7.826}, "sites": [["La", "1a", 0, 0, 0], ["Ta", "1b", 0, 0, 0.5], ["B", "4h", "1/3", "2/3", 0.2898]], "relaxed_in": "r²SCAN", "starting_structure": "a calculated one from the Open Quantum Materials Database"}, "ground_state": {"method": "r²SCAN", "program": "our DFT code", "energy_above_hull_meV_per_atom": 52, "magnetic_order": "none"}, "run_times": {"this_property": ["Our DFT code, r²SCAN single point with Bader charges (6 atoms, 1,792 k-points): 13 s on 4 vCPUs (AMD EPYC)."]}}